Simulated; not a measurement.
{"formula": "CaTi2O4", "space_group": "I4_1/a", "property": "band gap and magnetic moments under pressure", "method": {"name": "r²SCAN+U (U = 1.4 eV on Ti), from cells of slightly less and more volume with the shape and atoms relaxed, at 0 K", "program": "dft", "known_error": "In our tests of r²SCAN on nine mostly stiff crystals without moments, the gap's dE/d ln V was on average 1.0 eV from the measured one and its dE/dP 7 meV per GPa, though a soft crystal's error per GPa can be many times that, and those tests say nothing of a magnet's slopes."}, "notes": ["The remaining notes are on the crystal's structure and ground state.", "r²SCAN+U can choose the wrong magnetic order, or give one to a crystal that really has none.", "A U can give moments to a compound with one d electron that really has none, as it does the metal SrVO₃, and VO₂, whose ions really pair.", "With a U, an order of the d orbitals can distort a crystal far more than it really does."], "caution": "Some of these results are doubtful; see the notes after them.", "values": {"gap_slope_with_pressure_meV_per_GPa": -5.9, "gap_slope_with_log_volume_eV": 0.87, "least_direct_gap_slope_with_log_volume_eV": 1.1, "log_moment_slope_with_log_volume": 0.38, "hydrostatic_bulk_modulus_GPa": 147}, "structure": {"origin_choice": 2, "cell": {"a": 6.241, "c": 9.089}, "sites": [["Ca", "4a", 0, 0.25, 0.125], ["Ti", "8d", 0, 0, 0.5], ["O", "16f", 0.0133, 0.0343, 0.7319]], "relaxed_in": "r²SCAN+U (U = 1.4 eV on Ti)", "starting_structure": "a calculated one from the Open Quantum Materials Database"}, "ground_state": {"method": "r²SCAN+U", "program": "dft", "energy_above_hull_meV_per_atom": 72, "band_gap_eV": 1.48, "magnetic_order": "antiferromagnetic"}, "notes_on_the_results": {"notes": ["With 2% less and more volume (steps of 0.02 in ln V), and the shape and atoms relaxed, in the same magnetic order, the pressure changes by +3.07 and −2.82 GPa, which is a bulk modulus of 147 GPa. Each 1% of volume changes a by 0.34% and c by 0.31%.", "The r²SCAN+U gap changes by −15 meV when squeezed and by +20 meV when stretched, so dE/d ln V is 0.87 eV and dE/dP is −5.9 meV per GPa.", "The least direct gap changes by −20 meV when squeezed and by +24 meV when stretched, so its dE/d ln V is 1.10 eV and its dE/dP is −7.5 meV per GPa.", "The integral of the spin density's size, which is 0.29 μB per atom, changes by −0.80% when squeezed and by +0.74% when stretched, so d ln m/d ln V is 0.38.", "A slope of under 1 eV in the volume is within the method's error, so even its sign is unsure.", "The remaining notes are on the crystal's structure and ground state.", "The crystal's relaxation began in space group Fd-3m with 14 atoms in the primitive cell, and didn't keep that symmetry.", "The crystal lies 72 meV per atom above another structure of this formula, a measured one (COD 1008153) in space group Cmcm."]}, "run_times": {"this_property": ["r²SCAN+U relaxation in a fixed cell, 5 runs (28 atoms, 100 k-points, spin-polarised): from 26 s (1 step) to 77 s (4 steps) on 16 vCPUs (AMD EPYC), summing to 3.7 min.", "r²SCAN+U single point with band energies, 3 runs (28 atoms, 100 k-points, bands at 18 k-points, spin-polarised): 23 to 28 s each on 16 vCPUs (AMD EPYC), summing to 74 s.", "Together these used 78 vCPU-minutes."]}}